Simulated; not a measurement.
{"formula": "K2H4TeO6", "space_group": "C2/c", "property": "electric field gradients and quadrupole couplings", "method": {"name": "r²SCAN+rVV10", "program": "dft", "known_error": "In our tests on 74 crystals, 83 quadrupole couplings of various elements lay typically 10% from the measured ones, and within 25% four times in five, though small ones can be far off."}, "notes": ["The gradients are for atoms at rest. Vzz is the tensor's principal value of largest size. A coupling is the size of eQVzz/h, for the isotope's tabulated quadrupole moment Q (Stone, IAEA, INDC(NDS)-0833, 2021). A site's number counts its element's sites in the structure's order.", "Spin–orbit coupling is left out, which can move the gradients at and beside Te. In our tests it moved some heavy elements' by next to nothing, and Bi's in Bi₂Se₃ by over half.", "Our tests had no ²H. Where water or a CH₃, NH₃ or NH₄ group turns, a measured coupling is an average, and can be far smaller.", "The remaining notes are on the crystal's structure and ground state.", "The gap in r²SCAN+rVV10 is typically 20 to 30% too narrow, by our tests."], "values": {"sites": {"K1": {"Vzz_1e21_V_per_m2": 2.71, "asymmetry": 0.32, "Vzz_axis": "along c", "isotope": "39K", "quadrupole_coupling_size_MHz": 3.94, "highest_NQR_line_MHz": 2.01}, "K2": {"Vzz_1e21_V_per_m2": 2.66, "asymmetry": 0.15, "Vzz_axis": "at 65° to its shortest bond (to O)", "isotope": "39K", "quadrupole_coupling_size_MHz": 3.88, "highest_NQR_line_MHz": 1.95}, "H1": {"Vzz_1e21_V_per_m2": 2.88, "asymmetry": 0.15, "isotope": "2H", "quadrupole_coupling_size_MHz": 0.199, "highest_NQR_line_MHz": 0.157}, "H2": {"Vzz_1e21_V_per_m2": 2.72, "asymmetry": 0.16, "isotope": "2H", "quadrupole_coupling_size_MHz": 0.188, "highest_NQR_line_MHz": 0.148}, "Te": {"Vzz_1e21_V_per_m2": 10.8, "asymmetry": 0.74}, "O1": {"Vzz_1e21_V_per_m2": -12.3, "asymmetry": 0.73, "isotope": "17O", "quadrupole_coupling_size_MHz": 7.6, "highest_NQR_line_MHz": 2.1}, "O2": {"Vzz_1e21_V_per_m2": 12.5, "asymmetry": 0.06, "isotope": "17O", "quadrupole_coupling_size_MHz": 7.74, "highest_NQR_line_MHz": 2.32}, "O3": {"Vzz_1e21_V_per_m2": -11.8, "asymmetry": 0.76, "isotope": "17O", "quadrupole_coupling_size_MHz": 7.32, "highest_NQR_line_MHz": 2.01}}}, "structure": {"cell": {"a": 6.507, "b": 11.28, "c": 9.004, "beta": 95.56}, "sites": [["K", "4e", 0, 0.1377, 0.25], ["K", "4e", 0, 0.8024, 0.25], ["H", "8f", 0.0469, 0.3665, 0.0261], ["H", "8f", 0.2252, 0.4533, 0.4792], ["Te", "4e", 0, 0.4798, 0.25], ["O", "8f", 0.1054, 0.3495, 0.1303], ["O", "8f", 0.1114, 0.4075, 0.6278], ["O", "8f", 0.2357, 0.0317, 0.6239]], "relaxed_in": "r²SCAN+rVV10", "starting_structure": "a guess, made by putting other elements into another crystal's structure, and relaxing or resizing it with learned potentials"}, "ground_state": {"method": "r²SCAN+rVV10", "program": "dft", "energy_above_hull_meV_per_atom": 0, "magnetic_order": "none"}, "run_times": {"this_property": ["r²SCAN+rVV10 single point with electric field gradients (26 atoms, 128 k-points): 14 s on 16 vCPUs (Intel Xeon)."]}}